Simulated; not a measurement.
{"formula": "BaSbI", "space_group": "Cmcm", "property": "plasma frequency and Fermi velocity", "method": {"name": "r²SCAN+rVV10", "program": "The DFT code and BoltzTraP2 26.3.1", "known_error": "In our tests on 28 metals, its plasma frequencies missed the measured ones by 13% in the median and were mostly too high, most of all in the magnets Fe and FeSn, at 1.7 and 2.6 times the measured."}, "caution": "Some of these results are doubtful; see the notes after them.", "values": {"plasma_frequency_eV": null, "rms_fermi_velocity_1e5_m_per_s": null, "resistivity_times_mean_free_path_1e-16_ohm_m2": null}, "structure": {"cell": {"a": 4.471, "b": 24.288, "c": 4.494}, "sites": [["Ba", "4c", 0, 0.1351, 0.25], ["Sb", "4c", 0, 0.7502, 0.25], ["I", "4c", 0, 0.4254, 0.25]], "relaxed_in": "r²SCAN+rVV10", "starting_structure": "a calculated one from the Alexandria database"}, "ground_state": {"method": "r²SCAN+rVV10", "program": "dft", "energy_above_hull_meV_per_atom": 73, "magnetic_order": "none"}, "notes_on_the_results": {"notes": ["The sums over the Fermi surface are at 300 K, without spin–orbit coupling. The plasma frequency is Drude's, unscreened. All electrons are taken to have one mean free path λ, which isn't calculated. Correlations that make electrons heavier are left out. The figures below failed a check, so they are only a guide, and aren't given as values.", "The plasma frequency is 4.53 eV along c, 4.40 along a and 0.06 along b, with a root mean square of 3.65. The root-mean-square velocity is 12.5 × 10⁵ m/s. On their own k-mesh, these sums have 0.13 states per eV and atom at the Fermi level.", "The resistivity times λ is 34.4 × 10⁻¹⁶ Ω m² along c, 35.8 along a and 88000 along b, with a harmonic mean of 52.6. A product of over 999 isn't given as a value, since it is only rough, and the k-mesh's noise can make it far too low.", "These figures aren't settled: between the two densest k-meshes that were used, the lowest, the middle and the highest plasma frequency differ by 0.00, 0.65 and 0.69 eV, and their root mean square by 15%.", "A plasma frequency under 0.2 eV may be mostly the k-mesh's noise.", "These figures fail our check of the slopes at some points, where the interpolated ones are about 12% too shallow.", "The remaining notes are on the crystal's structure and ground state.", "The crystal lies 73 meV per atom above another structure of this formula, one built by analogy with a form of BaSbBr, in space group P2_1/m."]}, "run_times": {"this_property": ["r²SCAN+rVV10 single point with band energies (6 atoms, 100 k-points, bands at 85 k-points): 48 s on 4 vCPUs (Intel Xeon).", "r²SCAN+rVV10 single point with band energies, 19 runs (6 atoms, 100 k-points): from 15 s (bands at 320 k-points) to 70 s (bands at 2,415 k-points) on 16 vCPUs (Intel Xeon), summing to 12 min.", "BoltzTraP2, band interpolation and Boltzmann transport, 5 runs (6 atoms, 4 bands): from 4 s (85 irreducible k-points) to 43 s (2,760 irreducible k-points) on 4 vCPUs (Intel Xeon), summing to 68 s.", "BoltzTraP2, band interpolation and Boltzmann transport, 2 runs (6 atoms, 4 bands): 3.3 min (7,245 irreducible k-points) and 13 min (14,618 irreducible k-points) on 32 vCPUs.", "Together these used 12 vCPU-hours."]}}